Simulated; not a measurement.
{"formula": "Y3AgSiS7", "space_group": "P6_3", "property": "lattice thermal conductivity", "of": {"temperature_K": 600}, "method": {"name": "the phonons' Boltzmann equation with three-phonon, four-phonon and isotope scattering, and wave-like tunnelling between branches, on forces from r²SCAN", "program": "The DFT code, phono3py 4.13 and FourPhonon 1.3, with our own scripts for the force constants", "known_error": "In our test of r²SCAN near 300 K on 7 crystals with such strongly damped phonons, it was typically a factor of 1.4 from the measured value, and mostly too low."}, "notes": ["The crystal is taken as perfectly ordered, and any mixing of its elements on one kind of site, as in a solid solution, would usually lower the conductivity, and greatly if their masses differ widely.", "The conductivity is a mean over directions, for the perfect lattice as it is at 0 K, whether or not that survives to this temperature.", "The force constants were fitted to the forces in 58 randomly displaced supercells, with Born charges found by perturbation theory with r²SCAN.", "The strongest bonds set the cubic forces' share, which says little of a loosely held atom.", "The carriers' medians are weighted by the heat that each mode carries, and that of the free path needn't be the product of the other two. These medians follow whichever modes still carry the heat, so more scattering can raise them.", "Branches are counted from the lowest at each wavevector.", "The phonons' mesh has 275 wavevectors, and a listed mode's share of the heat is that of all its equivalent wavevectors together. The modes nearest Γ also stand for the longer waves that the mesh misses, so their shares, and those of the lowest frequencies, depend on the mesh.", "Tunnelling between branches is in the conductivity, and is left out of the shares of the heat and of the medians.", "Wavevectors q are in the reciprocal axes of the conventional cell.", "The remaining notes are on the crystal's structure and ground state.", "r²SCAN puts Cu's and Ag's filled d levels too high, so such a compound's gap is typically 0.6 to 1.1 eV too narrow, and can close."], "caution": "Some of these results are doubtful; see the notes after them.", "structure": {"cell": {"a": 10.05, "c": 5.665}, "sites": [["Ag", "2a", 0, 0, 0], ["Y", "6c", 0.1284, 0.361, 0.431], ["Si", "2b", "1/3", "2/3", 0.8389], ["S", "2b", "1/3", "2/3", 0.2097], ["S", "6c", 0.0994, 0.2731, 0.9568], ["S", "6c", 0.1106, 0.5865, 0.689]], "relaxed_in": "r²SCAN", "starting_structure": "a guess, made by putting other elements into another crystal's structure, and relaxing or resizing it with learned potentials"}, "values": {"conductivity_W_per_m_K": 0.99, "conductivity_by_axis_W_per_m_K": {"a": 0.77, "b": 0.77, "c": 1.4}, "isotopically_pure_conductivity_W_per_m_K": 1.0, "conductivity_in_100_nm_grains_W_per_m_K": 0.91, "conductivity_by_axis_within_one_100_nm_grain_W_per_m_K": {"a": 0.71, "b": 0.71, "c": 1.3}, "frequency_below_which_heat_is_carried_in_100_nm_grains_cm-1": {"50%": 51, "90%": 115}, "percent_of_heat_by_the_lowest_three_branches_in_100_nm_grains": 58, "lattice_thermal_diffusivity_mm2_per_s": 0.51, "isochoric_heat_capacity_MJ_per_m3_K": 1.95, "heat_carriers": {"median_free_path_nm": 8.5, "median_speed_km_per_s": 2.5, "median_lifetime_ps": 3.4, "percent_of_heat_capacity_that_carries_half_the_heat": 0.87}, "frequency_below_which_heat_is_carried_cm-1": {"50%": 49, "90%": 111}, "percent_of_heat_by_frequency_cm-1": {"0 to 20": 4, "20 to 40": 29, "40 to 60": 33, "60 to 80": 15, "80 to 100": 6, "100 to 120": 4, "120 to 140": 2, "140 to 160": 1, "160 to 180": 1, "over 180": 5}, "percent_of_heat_by_branch": {"1": 21, "2": 24, "3": 15, "4": 16, "5": 3, "6": 2, "7 to 72": 19}, "modes_that_carry_the_most_heat": [{"branch": 4, "at": "q = (1/5, 0, 1/11)", "equivalent_wavevectors": 12, "frequency_cm-1": 51, "speed_km_per_s": 4.6, "lifetime_ps": 3.6, "percent_of_heat": 6.8}, {"branch": 4, "at": "q = (1/5, 0, 0)", "equivalent_wavevectors": 6, "frequency_cm-1": 42, "speed_km_per_s": 4.4, "lifetime_ps": 5.3, "percent_of_heat": 5.8}, {"branch": 2, "at": "q = (1/5, 0, 1/11)", "equivalent_wavevectors": 12, "frequency_cm-1": 28, "speed_km_per_s": 2.8, "lifetime_ps": 7.0, "percent_of_heat": 5.0}, {"branch": 2, "at": "q = (1/5, 0, 0)", "equivalent_wavevectors": 6, "frequency_cm-1": 23, "speed_km_per_s": 2.9, "lifetime_ps": 9.7, "percent_of_heat": 4.5}, {"branch": 1, "at": "q = (1/5, 0, 1/11)", "equivalent_wavevectors": 12, "frequency_cm-1": 25, "speed_km_per_s": 2.6, "lifetime_ps": 5.8, "percent_of_heat": 3.4}, {"branch": 3, "at": "q = (0, 0, 1/11)", "equivalent_wavevectors": 2, "frequency_cm-1": 28, "speed_km_per_s": 4.9, "lifetime_ps": 9.4, "percent_of_heat": 2.8}, {"branch": 1, "at": "q = (1/5, 0, 0)", "equivalent_wavevectors": 6, "frequency_cm-1": 21, "speed_km_per_s": 2.2, "lifetime_ps": 10, "percent_of_heat": 2.7}, {"branch": 2, "at": "q = (0, 0, 1/11)", "equivalent_wavevectors": 2, "frequency_cm-1": 16, "speed_km_per_s": 3.0, "lifetime_ps": 19, "percent_of_heat": 2.2}], "heat_capacity_weighted_anharmonic_linewidth_percent_of_frequency": 5.3, "cubic_forces_at_classical_thermal_displacements_percent_of_harmonic": 23, "four_phonon_percent_of_heat_carrying_phonons_scattering": 13, "tunnelling_percent_of_conductivity": 34}, "ground_state": {"method": "r²SCAN", "program": "dft", "energy_above_hull_meV_per_atom": 11, "magnetic_order": "none"}, "notes_on_the_results": {"notes": ["The conductivity would be 14% higher without four-phonon scattering, and unchanged in the relaxation-time approximation.", "Our own correction for the longest sound waves, which phono3py's mesh samples poorly, gives 9% of the conductivity.", "The grains' walls are taken to scatter every phonon. The conductivity in grains includes 0.34 W/(m K) of tunnelling, which was calculated again with the walls' scattering added to the modes' widths. The values by axis within one grain include tunnelling.", "Tunnelling isn't calculated again for the mean values without four-phonon scattering and with one isotope of each element, but is held at 0.34 W/(m K).", "By the fitted force constants, the lowest optical mode at Γ is 34 cm⁻¹, moving the atoms mostly along c, with 81% of its kinetic energy on Ag and 12% on Y; and the lowest mode of the waves that double the cell, at M, is 29 cm⁻¹, moving the atoms mostly along c, with 95% of its kinetic energy on Ag. Under 40 cm⁻¹ the fit can be off by tens of cm⁻¹, and can hide a weak instability. A mode can be low because its atoms are heavy, so these shares needn't show which atom is held most loosely.", "At 600 K its phonons are strongly damped. Heat then also shifts their frequencies, which is left out, and can change the value by a third or more.", "A separate calculation of its harmonic spectrum, by frozen waves, found no imaginary mode at its own wavevectors."]}, "run_times": {"this_property": ["Drawing of randomly displaced supercells: 2 s on 4 vCPUs (AMD EPYC).", "r²SCAN single point, 62 runs: from 5 s (72 atoms, 3 k-points) to 93 s (120 atoms, 9 k-points) on 16 vCPUs, summing to 25 min.", "r²SCAN DFPT permittivity and Born charges with their ground state (24 atoms, 45 k-points, further k-points of its own for the field's response): 38 s on 16 vCPUs (Intel Xeon).", "phono3py and FourPhonon, phonon Boltzmann transport with three-phonon scattering and randomly sampled four-phonon processes, after a fit of force constants to given forces (24 atoms, 275 three-phonon q-points): 3.0 min on 16 vCPUs (AMD EPYC).", "Together these used 7.7 vCPU-hours."]}}